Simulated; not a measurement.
{"material": "amorphous W₅₆N₃₄B₁₀", "nominal_atomic_percent": {"B": 10.0, "N": 34.0, "W": 56.0}, "how_its_cells_were_made": "The learned potential PET-MAD-S 1.6 cooled 6 melts of about 100 atoms (starting temperature 4400 to 4500 K) at 120 K/ps, with its pressure corrected to DFT's, to 45% of their starting temperature, and then to 300 K in a few ps. VASP, in r²SCAN at one k-point, without spin, then relaxed each glass's atoms and volume at 0 K. Springs keep nitrogen atoms from pairing while a cell is hot, so a real melt might lose that nitrogen as gas. So fast a quench leaves more disorder than a real glass has, and the composition may really crystallise or unmix.", "cell": "Number 2 of 6. One cell's values scatter about the glass's.", "atoms_in_the_cell": {"B": 10, "N": 34, "W": 56}, "structure": {"method": "A learned potential's quench, relaxed in r²SCAN by VASP.", "cubic_cell_side_angstrom": 10.76, "positions_angstrom": {"B": [[5.67, 1.32, 0.02], [10.33, 3.07, 8.34], [7.83, 6.68, 0.66], [10.01, 4.95, 0.96], [9.85, 1.95, 5.84], [4.01, 6.86, 7.64], [0.28, 9.3, 0.92], [1.04, 7.89, 0.13], [6.05, 4.34, 9.75], [6.14, 8.43, 8.19]], "N": [[3.7, 2.2, 8.5], [5.83, 1.07, 7.51], [3.13, 4.47, 0.44], [2.2, 1.79, 2.96], [7.18, 0.28, 5.1], [7.15, 3.47, 6.25], [9.17, 3.32, 9.4], [4.53, 7.96, 4.42], [2.47, 10.66, 7.99], [0.35, 4.42, 8.17], [9.64, 9.27, 7.34], [0.35, 4.06, 0.44], [10.38, 2.1, 4.54], [9.53, 2.55, 7.06], [5.41, 2.55, 2.7], [8.18, 2.48, 2.27], [0.82, 4.45, 3.37], [10.52, 1.14, 0.14], [2.43, 6.96, 2.81], [0.41, 1.77, 8.6], [6.33, 4.91, 2.38], [9.26, 6.62, 5.77], [1.83, 9.31, 4.94], [4.57, 10.63, 5.12], [8.76, 4.59, 4.29], [1.11, 7.3, 6.93], [4.69, 2.64, 5.76], [2.27, 1.21, 5.44], [7.16, 9.85, 0.16], [2.51, 4.18, 5.85], [8.16, 5.67, 7.84], [4.37, 4.99, 4.14], [10.22, 7.7, 3.27], [8.13, 0.76, 8.6]], "W": [[6.15, 6.17, 8.43], [7.59, 8.15, 9.91], [4.04, 9.22, 7.65], [2.32, 5.38, 4.04], [7.57, 5.25, 5.92], [1.98, 5.4, 7.31], [9.97, 0.56, 7.7], [2.08, 7.72, 8.89], [9.95, 3.44, 3.04], [8.25, 5.37, 2.37], [9.81, 7.28, 1.06], [7.6, 1.63, 6.67], [4.21, 8.05, 2.37], [4.48, 5.18, 6.13], [1.88, 3.4, 1.71], [3.77, 5.37, 9.26], [0.41, 0.16, 4.81], [0.95, 0.11, 9.69], [1.12, 9.46, 7.04], [7.31, 0.69, 1.6], [9.2, 10.36, 0.26], [7.29, 2.36, 9.5], [5.2, 10.06, 1.02], [5.84, 6.03, 0.63], [0.8, 0.72, 1.91], [2.55, 9.56, 0.77], [8.24, 5.13, 9.94], [8.74, 9.88, 5.61], [10.18, 8.46, 9.19], [3.91, 1.54, 1.69], [10.24, 6.14, 7.55], [1.37, 8.68, 2.99], [5.84, 6.41, 3.68], [4.33, 4.37, 2.23], [5.68, 7.63, 6.08], [3.81, 1.05, 6.88], [3.72, 0.41, 9.67], [8.59, 1.19, 3.87], [5.46, 3.26, 7.72], [5.66, 1.47, 4.34], [4.24, 3.01, 10.24], [5.96, 9.56, 4.05], [9.4, 2.67, 0.59], [8.16, 7.78, 7.28], [10.28, 5.93, 4.12], [3.09, 2.81, 4.56], [9.49, 9.62, 2.8], [3.06, 0.03, 3.77], [6.2, 10.48, 9.07], [7.09, 8.34, 1.86], [8.14, 7.69, 4.35], [0.53, 5.79, 10.01], [2.72, 6.56, 0.77], [2.92, 7.71, 5.8], [4.58, 8.07, 10.01], [6.6, 3.26, 1.13]]}}, "density": {"method": "The volume that VASP's r²SCAN gave after the learned potential's quench.", "known_error": "Against 31 measured amorphous metals it was 3% high on average, and its root-mean-square error in a change was 9%.", "g_per_cm3": 14.5}, "resistivity": {"method": "Calculated by the Kubo–Greenwood formula, in r²SCAN without spin, by our plane-wave PAW DFT code, at 500 eV on a shifted 3×3×3 mesh. The formula's delta function is broadened to a half-width of 0.1 eV at 1/e of its height. The conductivity is averaged over the axes. The structure is VASP's relaxed one, with no thermal motion, so the temperature enters only by the Fermi function. Spin–orbit coupling, localisation beyond the cell, and a real sample's impurities, voids and surfaces are left out.", "known_error": "It narrowly missed our bar on 93 measured amorphous metals with under 40% of Mn, Fe and Co. It was about 10% low on average, and the root-mean-square error of the logarithm was 26% (32% among films), against 53% for one constant. By a split made afterwards, the 71 that are based on transition metals give 21% against 28%, with 83% of clearly different pairs in the right order, where our bar is 85%. All ten that measure over 300 µΩ cm came out at 0.4 to 0.7 of that. Only one of the 93 held nitrogen, and none was a boride or phosphide of an early transition metal.", "at_300_k_microohm_cm": 239.0, "at_other_broadenings_microohm_cm": {"0.05 eV": 246.0, "0.2 eV": 239.0, "0.4 eV": 218.0}, "notes_on_the_results": {"cautions": ["The ten checked alloys that were calculated at over 200 µΩ cm came out at 0.5 to 1.4 of their measured values, and mostly too low."]}}, "density_of_states": {"method": "Our sums over the same levels, in r²SCAN without spin, by our plane-wave PAW DFT code, each broadened by exp(−x²/s²) with s = 0.15 eV, and counting both spins.", "known_error": "It wasn't checked against measurements. A measured Sommerfeld coefficient is larger than the bare one, by the electrons' coupling to vibrations and spins.", "at_the_fermi_level_per_ev_and_atom": 0.39}, "run_times": ["r²SCAN ground state and Kubo–Greenwood sums in our DFT code (100 atoms): 138 s on 16 vCPUs (AMD EPYC)."]}